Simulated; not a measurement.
{"formula": "SrRh2Zn", "space_group": "R-3m", "property": "optical response and colour of a metal", "method": {"name": "r²SCAN", "program": "dft", "known_error": "In our tests on 21 metals, its reflectance near 633 nm missed the measured one by 4 percentage points in the median, but by 19 to 28 in copper, TiN and AuAl₂, and in an earlier test by 38 in VN."}, "notes": ["The spectrum is that of independent particles, without local fields or spin–orbit coupling. The free electrons' damping isn't calculated, but taken as 0.1 eV. The transitions between bands are smeared by 0.1 eV, and their lifetimes, which would smooth peaks and dips, are left out.", "A reflectance is a flat surface's at normal incidence, and the colour is that of its mirror reflection in daylight. They and ε are means over polarisations. The film is free-standing and has that mean ε, and the sunlight is AM1.5G. The sphere is far smaller than the wavelength, and a value for a range is a mean over photon energy. The dip is the lowest clear local minimum from 390 to 750 nm, and its place is only rough.", "The lowest plasmon is taken as the first energy at which ε₁ rises through zero with an ε₂ under 2, or under 5 if that zero is sharp. The strongest peak of energy loss can lie far higher."], "structure": {"cell": {"a": 4.404, "c": 15.841}, "sites": [["Sr", "3a", 0, 0, 0], ["Rh", "6c", 0, 0, 0.1799], ["Zn", "3b", 0, 0, 0.5]], "relaxed_in": "r²SCAN", "starting_structure": "a calculated one from the Alexandria database"}, "values": {"unscreened_plasma_energy_of_free_electrons_eV": 2.56, "least_unscreened_plasma_energy_over_polarisations_eV": 1.27, "polarisation_of_plasmon_and_onset": "across c", "lowest_plasmon_eV": 6.38, "interband_onset_eV": null, "reflectance_percent": {"450 nm": 41, "550 nm": 43, "633 nm": 45, "650 nm": 47}, "permittivity_at_633_nm": {"ε1": 1.6, "ε2": 11}, "dip_in_reflectance": {"wavelength_nm": 440, "reflectance_percent": 41}, "interband_ε2": {"0.5 eV": 48, "0.75 eV": 64, "1 eV": 30, "1.25 eV": 24, "1.5 eV": 17, "2 eV": 11, "3 eV": 16, "5 eV": 3.3}, "colour_CIELAB": {"L*": 72, "a*": 2, "b*": 2, "C*": 3}, "sunlight_absorbed_by_an_opaque_piece_percent": 48, "daylight_through_a_10_nm_film_percent": 37, "width_of_hyperbolic_range_eV": 0.0, "absorption_of_a_small_sphere_in_water_um2_per_um3": {"400 to 700 nm": 16, "700 to 1350 nm": 4.9}, "mean_interband_ε2_from_800_to_2500_nm": 37}, "ground_state": {"method": "r²SCAN", "program": "dft", "energy_above_hull_meV_per_atom": 47, "magnetic_order": "none"}, "notes_on_the_results": {"notes": ["The free electrons' plasma energy is 2.56 eV (3.0 across c and 1.3 along c). The plasmon is given for light polarised across c, where the crystal conducts best. That polarisation's ε₁ first rises through zero at 0.30 eV, but with an ε₂ of 41 that is too damped to count as a plasmon. The lowest zero that is sharp, or has little loss, is the plasmon at 6.38 eV. By axis, the lowest plasmons are: 6.38 eV (a zero at 0.30 eV is too damped) across c and none under 8 eV (a zero at 0.31 eV is too damped) along c.", "Up to 8 eV, the mean ε₂ of the transitions between bands has local peaks of 65 at 0.7 eV and 16 at 3.1 eV. For light polarised across c, the ε₂ of the transitions between bands is already over 1 at 0.3 eV, the lowest energy that is looked at, so no onset is given. A clear window, in which it stays under 1 just above the plasmon, is looked for only where the plasmon lies under 5 eV.", "At 633 nm, by axis, ε is −2.4 + 12i across c and 9.5 + 9.5i along c. Depending on the polarisation, it reflects 50% across c and 36% along c, a contrast of 14 points.", "The absorption of a small sphere of it in water has no strong, clear peak between 0.5 and 5 eV, but rises to 170 μm² per μm³ by 5 eV. The sphere's plasmon needs ε₁ near −3.5 and a small ε₂.", "From 0.75 eV to 2.35 eV, ε₁ is negative for one polarisation and positive for another, and that is the widest of several such stretches. But to count as hyperbolic it has to be larger in size than ε₂ in both, and no such range is 0.05 eV wide. Within that stretch it comes nearest at 1.56 eV, where ε is −12 + 18i across c and 11 + 10i along c."]}, "run_times": {"this_property": ["r²SCAN single point with independent-particle optics (4 atoms, 700 k-points, 175-point k-mesh for the optics, 70 bands, k·p interpolation between the k-points): 42 s on 4 vCPUs (AMD EPYC)."]}}